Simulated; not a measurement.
{"formula": "Sc4ZrNi2Bi", "space_group": "I4/mcm", "property": "relaxed structure and formation energy", "method": {"name": "r²SCAN", "program": "our DFT code", "known_error": "On alloys and other crystals with few anions or none in our tests, it missed measured formation enthalpies by 0.05 eV per atom and volumes by 1.5% on average. Its competing phases and elements may have used any of our builds. Put on one zero, their energies agreed within 0.13 meV per atom in nine of ten, but about one magnetic run in fifty ended in another state."}, "notes": ["A learned potential took the relaxation's first steps, and DFT finished it. No distortion of lower symmetry was looked for, except any that an order of spins or orbitals brings, so the crystal may be unstable against one.", "The values with spin–orbit coupling rest on a further run, with no atom moved and the spins started along c. All the others leave it out. In our tests on six compounds, our DFT code and VASP differed by 0.01 eV per atom on average in the coupling's effect on the formation energy.", "The hull is built from a list of measured and predicted phases of these elements, in the same method. Most of those were relaxed by a learned potential and then loosely by DFT, which in a few left the potential's cell as it was.", "In our tests the cohesive energies of 22 transition metals missed by 0.4 eV per atom on average, and a compound carries its elements' errors in proportion.", "Without spin–orbit coupling, which lowers free atoms of Tl, Pb, Bi and Po, the cohesive energy is too high.", "The states at the Fermi level are averaged over about 0.1 eV.", "Our list of phases has no other structure of this formula, so none was compared."], "caution": "Some of these results are doubtful; see the notes after them.", "values": {"formation_energy_eV_per_atom": -0.448, "energy_above_hull_meV_per_atom": 50, "cohesive_energy_eV_per_atom": 4.62, "band_gap_eV": 0.0, "states_at_fermi_level_per_eV_per_atom": 0.77, "unenhanced_sommerfeld_coefficient_mJ_per_K2_per_mol_of_atoms": 1.82, "density_g_per_cm3": 6.04, "volume_Å3_per_atom": 20.51, "magnetic_order": "ferromagnetic", "kind_of_order_is_decided_in_this_method": false, "net_moment_μB_per_formula_unit": 0.33, "formation_energy_with_spin_orbit_eV_per_atom": -0.437, "band_gap_with_spin_orbit_eV": 0.0, "dimensions_of_bonding": 3, "is_polar": false, "nearest_neighbours_Å": {"Ni–Ni": 2.67, "Sc–Ni": 2.71, "Zr–Ni": 2.71, "Sc–Bi": 3.07}, "neighbours": {"Sc": "3 Ni (1 at 2.71 and 2 at 2.72 Å), 2 Bi at 3.07 Å, 7 Sc (1 at 3.11 and 6 at 3.58 to 3.71 Å) and 2 Zr at 3.18 Å", "Zr": "4 Ni at 2.71 Å, 8 Sc at 3.18 Å and 2 Bi at 3.38 Å", "Ni": "1 Ni at 2.67 Å, 2 Zr at 2.71 Å and 6 Sc (2 at 2.71 and 4 at 2.72 Å)", "Bi": "8 Sc at 3.07 Å and 2 Zr at 3.38 Å"}, "lowest_mixture_of_other_formulas": [{"formula": "Sc2Bi", "space_group": "P4/nmm", "share_of_atoms": 0.375, "formation_energy_eV_per_atom": -0.66, "structure_is_by_analogy": true}, {"formula": "ScZrNi", "space_group": "Pnma", "share_of_atoms": 0.375, "formation_energy_eV_per_atom": -0.357, "structure_is_by_analogy": true}, {"formula": "ScNi", "space_group": "Pm-3m", "share_of_atoms": 0.25, "formation_energy_eV_per_atom": -0.466, "structure_is_from": "the Materials Project"}], "energy_above_that_mixture_meV_per_atom": 50}, "structure": {"cell": {"a": 6.963, "c": 13.539}, "sites": [["Sc", "16l", 0.1578, 0.6578, 0.1322], ["Zr", "4c", 0, 0, 0], ["Ni", "8h", 0.3643, 0.8643, 0], ["Bi", "4a", 0, 0, 0.25]], "relaxed_in": "r²SCAN", "before_relaxation": {"source": "a calculated one, made by putting other elements into a structure from the Materials Project or the Crystallography Open Database and relaxing it with the learned potential PET-OMat", "space_group": "I4/mcm", "cell": {"a": 6.918, "c": 13.853}, "sites": [["Sc", "16l", 0.1598, 0.6598, 0.1328], ["Zr", "4c", 0, 0, 0], ["Ni", "8h", 0.3676, 0.8676, 0], ["Bi", "4a", 0, 0, 0.25]]}}, "notes_on_the_results": {"notes": ["The formation energy is relative to hcp Sc (ferromagnetic in r²SCAN, unlike the real metal; the moments lower that metal by about 40 meV per Sc atom), ω-Zr (lower in r²SCAN than its usual form), ferromagnetic fcc Ni and rhombohedral Bi.", "The magnetic order is undecided, since no order with opposed spins was tried. DFT often gives a metal weak moments that the real one lacks, so this one's may not be real.", "Its states at the Fermi level have no value with spin–orbit coupling, since the ground state and the further runs with it and without it don't all have the same net moment, which may or may not be the coupling's doing."]}, "run_times": {"relaxation_and_ground_state": ["The learned potential PET-OMat, first guess at the structure, which DFT may not use (16 atoms): 7 s on 4 vCPUs (Intel Xeon).", "Our DFT code, r²SCAN single point, 4 runs (16 atoms): from 12 s (5×5×5 k-mesh, light settings) to 34 s (5×5×5 k-mesh, spin-polarised, light settings) on 4 vCPUs (AMD EPYC), summing to 1.8 min.", "Our DFT code, r²SCAN single point (16 atoms, 245 k-points, spin-polarised): 27 s on 16 vCPUs (AMD EPYC).", "Our DFT code, r²SCAN relaxation (16 atoms, 147 k-points, spin-polarised, 5 steps): 48 s on 16 vCPUs (Intel Xeon).", "Our DFT code, r²SCAN single point with band energies (16 atoms, 245 k-points, bands at 90 k-points, spin-polarised): 37 s on 16 vCPUs (AMD EPYC).", "Our DFT code, r²SCAN single point with density of states (16 atoms, 75 k-points, 600-point k-mesh for the density of states, spin-polarised): 28 s on 16 vCPUs (Intel Xeon).", "Our DFT code, r²SCAN+SOC single point with density of states (16 atoms, 75 k-points, 600-point k-mesh for the density of states): 66 s on 16 vCPUs (AMD EPYC).", "Together these used 63 vCPU-minutes."]}}